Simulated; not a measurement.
{"series": "Y through openings in monolayer 1H-MoS₂", "what_changes": "the opening", "about": "These values are gathered from the members' own records, and the series may have further members that aren't given here. A pair of members is compared in the methods that have both. The methods disagree on it if two put it in opposite orders, each by more than any stated margin, and it's otherwise too close to tell if one is within that margin. Signs are counted likewise. A percentage is null where the mean size is within the margin. Agreement between methods doesn't show that they're right.", "quantities": [{"quantity": "the barrier for one neutral atom to pass through, from where it lands on the upper face (0 where it falls into the opening; a low one can hide a deep trap, as it leaves out the energy to get away), in eV", "methods_and_checks": ["Plane-wave PAW DFT in our DFT code, on a neutral, free-standing sheet. r²SCAN+rVV10 (in TaS₂ and NbS₂, rev-vdW-DF2) relaxed the minima and paths, which the learned potential PET-MAD-S 1.6 proposed, and the other functionals are single points at its structures. The barriers are unchecked, as we found no measured one for a metal's passage through a known opening. Against related measurements, mostly on supported sheets or bulk crystals, r²SCAN+rVV10 missed two of our marks. Taking a top under the free atom's energy plus 0.3 eV as passable, it gave 4 of 5 reported outcomes (3 of them inferred with DFT's help), but not the only one that was blocked, Au at bilayer silica. For K on graphene it gave a binding 46% (0.46 eV) stronger, and a height just over 7% lower, than those on graphite, against marks of 25% and 7%. It met our marks on 6 bond lengths in graphene's holes (1.2% off on average; 4 are EXAFS fits of N-doped carbon powders) and on adatoms' sites and magnetism (5 of 6 right, but not Co's site). The search can miss a lower path or minimum. A second one, with other random starts and twice the effort, moved 5 of 58 random cases' barriers by over 0.1 eV: one down by 0.4 eV (53%), and four up by 8 to 14%. Another learned potential led DFT to a barrier over 0.1 eV lower in 2 of 27 (by 4 to 5%), and to such a deeper minimum in 1 of 28 (by 7% of its binding). Cells about twice as large moved 10 barriers by 0.05 eV on average (1.5% of their mean, but 45% of the smallest), and their binding energies by up to 7%, though the cases that depend most on the k-mesh weren't among them. In 4 cases VASP, on the same structures, differed by up to 0.02 eV in the barrier (at most 8%) and up to 0.13 eV in the binding energy (29% of that one)."], "members": [{"member": "Nb in place of one Mo", "note": "In r²SCAN+rVV10 the cell's moment is 2 μB at the upper landing and 0 at the top, so the barrier assumes that the spin changes freely on the way.", "r²SCAN+rVV10": 5.75, "HSE06+rVV10": 5.08, "rev-vdW-DF2": 5.62, "RPBE": 6.03}, {"member": "O in place of both S atoms of one column", "r²SCAN+rVV10": 4.16, "HSE06+rVV10": 3.53, "rev-vdW-DF2": 4.17, "RPBE": 4.42}, {"member": "O in place of one S of the upper face", "r²SCAN+rVV10": 4.93, "HSE06+rVV10": 4.4, "rev-vdW-DF2": 4.92, "RPBE": 5.12}, {"member": "Re in place of one Mo", "note": "A trap lies on the path, out of which the atom has to climb about 4.7 eV in r²SCAN+rVV10, more than the barrier from above.", "r²SCAN+rVV10": 3.66, "HSE06+rVV10": 3.04, "rev-vdW-DF2": 3.64, "RPBE": 3.96}, {"member": "a 21.8° tilt boundary of pentagons and heptagons, with Mo–Mo bonds", "r²SCAN+rVV10": 4.26, "HSE06+rVV10": 3.97, "rev-vdW-DF2": 4.11, "RPBE": 4.32}, {"member": "a 21.8° tilt boundary of pentagons and heptagons, with S–S bonds", "note": "In r²SCAN+rVV10 the cell's moment is 1 μB at the upper landing and 3 at the top, so the barrier assumes that the spin changes freely on the way. In r²SCAN+rVV10 the opening holds the atom 3.4 eV more tightly than the perfect sheet does, so getting away costs more than passing.", "r²SCAN+rVV10": 1.21, "HSE06+rVV10": 1.11, "rev-vdW-DF2": 1.12, "RPBE": 1.19}, {"member": "no defect", "r²SCAN+rVV10": 4.38, "HSE06+rVV10": 3.59, "rev-vdW-DF2": 4.42, "RPBE": 4.74}, {"member": "one Mo vacancy", "note": "A trap lies on the path, out of which the atom has to climb about 3.5 eV in r²SCAN+rVV10, more than the barrier from above. A negative barrier means that those single points put the top's structure under the landing's, so that they show no barrier at that structure. In r²SCAN+rVV10 the opening holds the atom 8.3 eV more tightly than the perfect sheet does, so getting away costs more than passing.", "r²SCAN+rVV10": 0.11, "HSE06+rVV10": -0.06, "rev-vdW-DF2": 0.14, "RPBE": 0.14}, {"member": "one S vacancy in the upper face", "r²SCAN+rVV10": 7.01, "HSE06+rVV10": 6.57, "rev-vdW-DF2": 6.83, "RPBE": 7.03}, {"member": "two S vacancies, one in each face and as close as they can be", "r²SCAN+rVV10": 5.01, "HSE06+rVV10": 4.44, "rev-vdW-DF2": 4.94, "RPBE": 5.24}, {"member": "two neighbouring S vacancies in the upper face", "note": "The top is a crossing of two electronic states, and not a smooth saddle. Other functionals would put that crossing elsewhere, so their single points there are probably too low.", "r²SCAN+rVV10": 5.02, "HSE06+rVV10": 4.81, "rev-vdW-DF2": 4.91, "RPBE": 5.09}, {"member": "a vacancy of one Mo and three of its S neighbours (cut from the upper face)", "note": "In r²SCAN+rVV10 the cell's moment is 1 μB at the upper landing and 3 at the top, so the barrier assumes that the spin changes freely on the way. In r²SCAN+rVV10 the opening holds the atom 4.1 eV more tightly than the perfect sheet does, so getting away costs more than passing.", "r²SCAN+rVV10": 0.69, "HSE06+rVV10": 0.67, "rev-vdW-DF2": 0.73, "RPBE": 0.66}, {"member": "two neighbouring empty S columns", "note": "In r²SCAN+rVV10 the opening holds the atom 3.6 eV more tightly than the perfect sheet does, so getting away costs more than passing.", "r²SCAN+rVV10": 3.18, "HSE06+rVV10": 2.75, "rev-vdW-DF2": 3.11, "RPBE": 3.43}, {"member": "three empty S columns about one ring", "note": "In r²SCAN+rVV10 the opening holds the atom 4.0 eV more tightly than the perfect sheet does, so getting away costs more than passing.", "r²SCAN+rVV10": 3.23, "HSE06+rVV10": 2.92, "rev-vdW-DF2": 3.11, "RPBE": 3.44}, {"member": "a vacancy of one Mo and all its six S neighbours", "note": "In r²SCAN+rVV10 the opening holds the atom 5.4 eV more tightly than the perfect sheet does, so getting away costs more than passing. ", "r²SCAN+rVV10": 0.92, "HSE06+rVV10": 0.9, "rev-vdW-DF2": 0.54, "RPBE": 0.74}], "agreement": {"margin": 0.1, "all methods": {"on_each_member's_sign": {"agree": 14, "disagree": 0, "too_close_to_tell": 1}, "on_each_pair's_order": {"agree": 97, "too_close_to_tell": 5}}, "HSE06+rVV10 against r²SCAN+rVV10": {"on_each_member's_sign": {"agree": 14, "disagree": 0, "too_close_to_tell": 1}, "on_each_pair's_order": {"agree": 98, "disagree": 1, "too_close_to_tell": 6}, "mean_difference": -0.387, "mean_absolute_difference_as_percent_of_the_mean_size": 10.8, "mean_absolute_difference_in_changes_between_members_as_percent_of_their_mean_size": 12.6}, "rev-vdW-DF2 against r²SCAN+rVV10": {"on_each_member's_sign": {"agree": 15, "disagree": 0}, "on_each_pair's_order": {"agree": 99, "disagree": 1, "too_close_to_tell": 5}, "mean_difference": -0.0807, "mean_absolute_difference_as_percent_of_the_mean_size": 2.7, "mean_absolute_difference_in_changes_between_members_as_percent_of_their_mean_size": 5.1}, "RPBE against r²SCAN+rVV10": {"on_each_member's_sign": {"agree": 15, "disagree": 0}, "on_each_pair's_order": {"agree": 99, "disagree": 0, "too_close_to_tell": 6}, "mean_difference": 0.135, "mean_absolute_difference_as_percent_of_the_mean_size": 4.7, "mean_absolute_difference_in_changes_between_members_as_percent_of_their_mean_size": 7.6}}}, {"quantity": "the atom's binding energy in the deepest minimum that was found at the opening with the sheet's atoms in their places, from the free atom (positive where it binds), in eV", "methods_and_checks": ["Plane-wave PAW DFT in our DFT code, on a neutral, free-standing sheet. r²SCAN+rVV10 (in TaS₂ and NbS₂, rev-vdW-DF2) relaxed the minima and paths, which the learned potential PET-MAD-S 1.6 proposed, and the other functionals are single points at its structures. The barriers are unchecked, as we found no measured one for a metal's passage through a known opening. Against related measurements, mostly on supported sheets or bulk crystals, r²SCAN+rVV10 missed two of our marks. Taking a top under the free atom's energy plus 0.3 eV as passable, it gave 4 of 5 reported outcomes (3 of them inferred with DFT's help), but not the only one that was blocked, Au at bilayer silica. For K on graphene it gave a binding 46% (0.46 eV) stronger, and a height just over 7% lower, than those on graphite, against marks of 25% and 7%. It met our marks on 6 bond lengths in graphene's holes (1.2% off on average; 4 are EXAFS fits of N-doped carbon powders) and on adatoms' sites and magnetism (5 of 6 right, but not Co's site). The search can miss a lower path or minimum. A second one, with other random starts and twice the effort, moved 5 of 58 random cases' barriers by over 0.1 eV: one down by 0.4 eV (53%), and four up by 8 to 14%. Another learned potential led DFT to a barrier over 0.1 eV lower in 2 of 27 (by 4 to 5%), and to such a deeper minimum in 1 of 28 (by 7% of its binding). Cells about twice as large moved 10 barriers by 0.05 eV on average (1.5% of their mean, but 45% of the smallest), and their binding energies by up to 7%, though the cases that depend most on the k-mesh weren't among them. In 4 cases VASP, on the same structures, differed by up to 0.02 eV in the barrier (at most 8%) and up to 0.13 eV in the binding energy (29% of that one)."], "members": [{"member": "Nb in place of one Mo", "r²SCAN+rVV10": 4.32, "HSE06+rVV10": 4.38, "rev-vdW-DF2": 4.13, "RPBE": 3.48}, {"member": "O in place of both S atoms of one column", "r²SCAN+rVV10": 3.96, "HSE06+rVV10": 4.19, "rev-vdW-DF2": 3.77, "RPBE": 2.97}, {"member": "O in place of one S of the upper face", "r²SCAN+rVV10": 4.01, "HSE06+rVV10": 4.26, "rev-vdW-DF2": 3.8, "RPBE": 2.97}, {"member": "Re in place of one Mo", "note": "In r²SCAN+rVV10 a minimum with an atom of the sheet out of its place lies 1.03 eV deeper.", "r²SCAN+rVV10": 3.26, "HSE06+rVV10": 3.39, "rev-vdW-DF2": 3.12, "RPBE": 2.41}, {"member": "a 21.8° tilt boundary of pentagons and heptagons, with Mo–Mo bonds", "r²SCAN+rVV10": 6.63, "HSE06+rVV10": 7.09, "rev-vdW-DF2": 6.25, "RPBE": 5.44}, {"member": "a 21.8° tilt boundary of pentagons and heptagons, with S–S bonds", "r²SCAN+rVV10": 6.04, "HSE06+rVV10": 6.34, "rev-vdW-DF2": 5.69, "RPBE": 4.85}, {"member": "no defect", "r²SCAN+rVV10": 2.64, "HSE06+rVV10": 2.59, "rev-vdW-DF2": 2.53, "RPBE": 1.79}, {"member": "one Mo vacancy", "r²SCAN+rVV10": 10.91, "HSE06+rVV10": 11.78, "rev-vdW-DF2": 10.27, "RPBE": 9.29}, {"member": "one S vacancy in the upper face", "r²SCAN+rVV10": 6.02, "HSE06+rVV10": 6.32, "rev-vdW-DF2": 5.7, "RPBE": 4.92}, {"member": "two S vacancies, one in each face and as close as they can be", "r²SCAN+rVV10": 5.49, "HSE06+rVV10": 5.81, "rev-vdW-DF2": 5.19, "RPBE": 4.41}, {"member": "two neighbouring S vacancies in the upper face", "note": "In r²SCAN+rVV10 a minimum away from the opening lies 0.23 eV deeper. The top is a crossing of two electronic states, and not a smooth saddle. Other functionals would put that crossing elsewhere, so their single points there are probably too low.", "r²SCAN+rVV10": 6.13, "HSE06+rVV10": 6.39, "rev-vdW-DF2": 5.81, "RPBE": 5.06}, {"member": "a vacancy of one Mo and three of its S neighbours (cut from the upper face)", "r²SCAN+rVV10": 6.76, "HSE06+rVV10": 7.04, "rev-vdW-DF2": 6.54, "RPBE": 5.78}, {"member": "two neighbouring empty S columns", "note": "In r²SCAN+rVV10 a minimum with an atom of the sheet out of its place lies 0.37 eV deeper. In its deepest minimum the guest has opened a bond of the sheet, and pushed one S 1.7 Å from its site. That minimum still counts, as each atom keeps at least half of its bonds.", "r²SCAN+rVV10": 6.25, "HSE06+rVV10": 6.56, "rev-vdW-DF2": 5.86, "RPBE": 5.15}, {"member": "three empty S columns about one ring", "r²SCAN+rVV10": 6.67, "HSE06+rVV10": 6.79, "rev-vdW-DF2": 6.51, "RPBE": 5.69}, {"member": "a vacancy of one Mo and all its six S neighbours", "r²SCAN+rVV10": 8.07, "HSE06+rVV10": 8.16, "rev-vdW-DF2": 7.82, "RPBE": 7.17}], "agreement": {"margin": 0.1, "all methods": {"on_each_member's_sign": {"agree": 15, "disagree": 0}, "on_each_pair's_order": {"agree": 97, "disagree": 1, "too_close_to_tell": 7}}, "HSE06+rVV10 against r²SCAN+rVV10": {"on_each_member's_sign": {"agree": 15, "disagree": 0}, "on_each_pair's_order": {"agree": 98, "disagree": 0, "too_close_to_tell": 7}, "mean_difference": 0.262, "mean_absolute_difference_as_percent_of_the_mean_size": 4.6, "mean_absolute_difference_in_changes_between_members_as_percent_of_their_mean_size": 9.5}, "rev-vdW-DF2 against r²SCAN+rVV10": {"on_each_member's_sign": {"agree": 15, "disagree": 0}, "on_each_pair's_order": {"agree": 99, "disagree": 0, "too_close_to_tell": 6}, "mean_difference": -0.278, "mean_absolute_difference_as_percent_of_the_mean_size": 4.8, "mean_absolute_difference_in_changes_between_members_as_percent_of_their_mean_size": 6.4}, "RPBE against r²SCAN+rVV10": {"on_each_member's_sign": {"agree": 15, "disagree": 0}, "on_each_pair's_order": {"agree": 99, "disagree": 0, "too_close_to_tell": 6}, "mean_difference": -1.05, "mean_absolute_difference_as_percent_of_the_mean_size": 18.1, "mean_absolute_difference_in_changes_between_members_as_percent_of_their_mean_size": 8.9}}}]}